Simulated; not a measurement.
{"material": "amorphous Si₀.₉La₀.₁O₁.₁₉N₀.₅₁ on 4H-SiC", "family": "amorphous insulators on GaN and silicon carbide", "design": {"channel": "4H-SiC", "host": "Si", "guest": "La", "share": 0.1, "nitrogen": 0.3}, "what": "one periodic stack of amorphous Si₀.₉La₀.₁O₁.₁₉N₀.₅₁ and 4H-SiC(0001), with two interfaces", "formula": "La4C120H24N24O56Si157", "method": "Quenched from the melt with the learned potential PET-MAD, and partly relaxed in r²SCAN with the channel's inner planes held. The barriers use this stack's line-up, HSE06 edges for the channel, and dielectric-dependent PBE0 edges for the vibrating glass. The channel is two mirrored halves, whose backs are capped with hydrogen and face each other across a gap.", "check_against_measurements": {"summary": "Barriers for holes were compared with 18 photoemission values from three groups, mostly of simple oxides on GaN. A change of insulator within one group's values was 0.63 eV off, against 1.03 eV for predicting no change, but among the metal oxides alone it was hardly better than predicting no change. Barriers for electrons failed the same check (1.6 eV off, no better than no change), and oxynitrides, the interface's own dipole and the other properties are unchecked.", "properties": {"barrier for holes": {"bar": "missed, with an error in a change of 0.63 eV, where 0.5 was allowed and predicting no change gives 1.03", "least_change_taken_as_resolved": "0.65 eV"}}, "failed": {"barrier for electrons": "an error in a change of 1.63 eV, against a bar of 0.50 and 1.60 for predicting no change"}}, "known_limit": "Against 12 measured cases on GaN and SiC, ten of this method's conduction edges were within about 0.8 eV, as often high as low. MgO's was about 3 eV too low, and that of an oxide of Al and Ti 1.5 eV too high. So a change in the barrier for electrons between insulators was no better than predicting none.", "caveats": ["By our own rule, a cell is partly crystallised if its cations' strongest Bragg peak is over half a perfect crystal's. Glassy ones have 0.15 to 0.4 of it, and some lie between.", "The hybrid's gaps of these glasses can miss those of real films by about 2 eV either way. Silica's is 9.9 eV against a measured 8.9 (Afanas'ev and Stesmans, 2000), and MgO's barriers on GaN are 2.3 eV for holes and 0.1 for electrons, against a measured 1.2 and 2.8 (Supardan and colleagues, 2019)."], "against_photoemission": "This very pair wasn't compared. In the check's SiO₂ on 4H-SiC, the insulator's conduction edge over the channel's valence edge is 0.13 eV above one group's measured value, and the barrier for holes is 0.88 eV above one group's measured value. Nitrogen moves the valence edge, and this design may miss by another amount.", "quench_ps": 13.8, "partly_crystallised": false, "strongest_bragg_peak_of_the_cations": 0.172, "barriers_ev": {"electrons": 2.505, "holes": 0.898}, "r2scan_gap_at_one_k_point_ev": 2.321, "largest_force_left_ev_angstrom": 0.1, "structure_from_learned_potential": {"lattice_angstrom": [[9.228, 5.328, 0.0], [-9.228, 5.328, 0.0], [0.0, 0.0, 46.088]], "sites_fractional": [["Si", 0.0013, 0.5031, 0.5928], ["Si", 0.1703, 0.8315, 0.596], ["Si", 0.0052, 0.0104, 0.5965], ["Si", 0.1692, 0.3361, 0.5932], ["Si", 0.3326, 0.6662, 0.5948], ["Si", 0.3282, 0.167, 0.5948], ["Si", 0.5026, 0.503, 0.5935], ["Si", 0.6736, 0.8395, 0.5939], ["Si", 0.4999, 0.0064, 0.5961], ["Si", 0.6667, 0.337, 0.5915], ["Si", 0.8339, 0.668, 0.5941], ["Si", 0.8332, 0.1684, 0.5934], ["C", 0.1688, 0.668, 0.58], ["C", 0.3315, 0.0013, 0.5816], ["C", 0.1668, 0.1692, 0.58], ["C", 0.3365, 0.5035, 0.581], ["C", 0.5013, 0.836, 0.5828], ["C", 0.4969, 0.3334, 0.5806], ["C", 0.6683, 0.6699, 0.5806], ["C", 0.8379, 0.0045, 0.5801], ["C", 0.6671, 0.1692, 0.5808], ["C", 0.8352, 0.5032, 0.5797], ["C", 0.003, 0.8377, 0.5839], ["C", 0.0007, 0.3353, 0.581], ["Si", 0.1674, 0.6674, 0.5395], ["Si", 0.3327, 0.9999, 0.5404], ["Si", 0.1661, 0.1663, 0.5396], ["Si", 0.3342, 0.5008, 0.5397], ["Si", 0.4998, 0.8338, 0.5406], ["Si", 0.4986, 0.3328, 0.5395], ["Si", 0.6669, 0.6673, 0.5396], ["Si", 0.8347, 0.0008, 0.5396], ["Si", 0.6665, 0.1666, 0.5397], ["Si", 0.834, 0.501, 0.5392], ["Si", 0.0009, 0.8348, 0.5409], ["Si", 1.0, 0.3334, 0.5397], ["C", 0.1667, 0.5, 0.5264], ["C", 0.3333, 0.8333, 0.5264], ["C", 0.1667, 1.0, 0.5264], ["C", 0.3333, 0.3333, 0.5264], ["C", 0.5, 0.6667, 0.5264], ["C", 0.5, 0.1667, 0.5264], ["C", 0.6667, 0.5, 0.5264], ["C", 0.8333, 0.8333, 0.5264], ["C", 0.6667, 1.0, 0.5264], ["C", 0.8333, 0.3333, 0.5264], ["C", 0.0, 0.6667, 0.5264], ["C", 0.0, 0.1667, 0.5264], ["Si", 0.1667, 0.5, 0.4853], ["Si", 0.3333, 0.8333, 0.4853], ["Si", 0.1667, 1.0, 0.4853], ["Si", 0.3333, 0.3333, 0.4853], ["Si", 0.5, 0.6667, 0.4853], ["Si", 0.5, 0.1667, 0.4853], ["Si", 0.6667, 0.5, 0.4853], ["Si", 0.8333, 0.8333, 0.4853], ["Si", 0.6667, 1.0, 0.4853], ["Si", 0.8333, 0.3333, 0.4853], ["Si", 0.0, 0.6667, 0.4853], ["Si", 0.0, 0.1667, 0.4853], ["C", 0.1667, 0.6667, 0.4717], ["C", 0.3333, 0.0, 0.4717], ["C", 0.1667, 0.1667, 0.4717], ["C", 0.3333, 0.5, 0.4717], ["C", 0.5, 0.8333, 0.4717], ["C", 0.5, 0.3333, 0.4717], ["C", 0.6667, 0.6667, 0.4717], ["C", 0.8333, 0.0, 0.4717], ["C", 0.6667, 0.1667, 0.4717], ["C", 0.8333, 0.5, 0.4717], ["C", 0.0, 0.8333, 0.4717], ["C", 0.0, 0.3333, 0.4717], ["Si", 0.1667, 0.6667, 0.4307], ["Si", 0.3333, 0.0, 0.4307], ["Si", 0.1667, 0.1667, 0.4307], ["Si", 0.3333, 0.5, 0.4307], ["Si", 0.5, 0.8333, 0.4307], ["Si", 0.5, 0.3333, 0.4307], ["Si", 0.6667, 0.6667, 0.4307], ["Si", 0.8333, 0.0, 0.4307], ["Si", 0.6667, 0.1667, 0.4307], ["Si", 0.8333, 0.5, 0.4307], ["Si", 0.0, 0.8333, 0.4307], ["Si", 0.0, 0.3333, 0.4307], ["C", 1.0, 0.5, 0.4172], ["C", 0.1667, 0.8333, 0.4172], ["C", 0.0, 0.0, 0.4172], ["C", 0.1667, 0.3333, 0.4172], ["C", 0.3333, 0.6667, 0.4172], ["C", 0.3333, 0.1667, 0.4172], ["C", 0.5, 0.5, 0.4172], ["C", 0.6667, 0.8333, 0.4172], ["C", 0.5, 1.0, 0.4172], ["C", 0.6667, 0.3333, 0.4172], ["C", 0.8333, 0.6667, 0.4172], ["C", 0.8333, 0.1667, 0.4172], ["Si", 1.0, 0.5, 0.3761], ["Si", 0.1667, 0.8333, 0.3761], ["Si", 0.0, 0.0, 0.3761], ["Si", 0.1667, 0.3333, 0.3761], ["Si", 0.3333, 0.6667, 0.3761], ["Si", 0.3333, 0.1667, 0.3761], ["Si", 0.5, 0.5, 0.3761], ["Si", 0.6667, 0.8333, 0.3761], ["Si", 0.5, 1.0, 0.3761], ["Si", 0.6667, 0.3333, 0.3761], ["Si", 0.8333, 0.6667, 0.3761], ["Si", 0.8333, 0.1667, 0.3761], ["C", 0.1667, 0.6667, 0.3624], ["C", 0.3333, 0.0, 0.3624], ["C", 0.1667, 0.1667, 0.3624], ["C", 0.3333, 0.5, 0.3624], ["C", 0.5, 0.8333, 0.3624], ["C", 0.5, 0.3333, 0.3624], ["C", 0.6667, 0.6667, 0.3624], ["C", 0.8333, 0.0, 0.3624], ["C", 0.6667, 0.1667, 0.3624], ["C", 0.8333, 0.5, 0.3624], ["C", 0.0, 0.8333, 0.3624], ["C", 0.0, 0.3333, 0.3624], ["H", 0.1667, 0.6667, 0.3392], ["H", 0.3333, 0.0, 0.3392], ["H", 0.1667, 0.1667, 0.3392], ["H", 0.3333, 0.5, 0.3392], ["H", 0.5, 0.8333, 0.3392], ["H", 0.5, 0.3333, 0.3392], ["H", 0.6667, 0.6667, 0.3392], ["H", 0.8333, 0.0, 0.3392], ["H", 0.6667, 0.1667, 0.3392], ["H", 0.8333, 0.5, 0.3392], ["H", 0.0, 0.8333, 0.3392], ["H", 0.0, 0.3333, 0.3392], ["Si", 0.0042, 0.5057, 0.0042], ["Si", 0.1676, 0.8359, 0.9999], ["Si", 0.9975, 0.9968, 0.994], ["Si", 0.1648, 0.3373, 0.0019], ["Si", 0.328, 0.6659, 0.0008], ["Si", 0.3299, 0.1684, 0.0007], ["Si", 0.4987, 0.5014, 0.0005], ["Si", 0.6621, 0.8325, 0.9994], ["Si", 0.4975, 0.0041, 0.0001], ["Si", 0.6714, 0.3314, 0.9956], ["Si", 0.836, 0.6668, 0.0004], ["Si", 0.8378, 0.1707, 0.0005], ["C", 0.1699, 0.6741, 0.0156], ["C", 0.3327, 0.0024, 0.014], ["C", 0.1609, 0.1652, 0.0119], ["C", 0.3339, 0.5018, 0.0151], ["C", 0.4974, 0.836, 0.0129], ["C", 0.5031, 0.3342, 0.0113], ["C", 0.6678, 0.6683, 0.0132], ["C", 0.8338, 0.9988, 0.0109], ["C", 0.6667, 0.1667, 0.0126], ["C", 0.8303, 0.4974, 0.0131], ["C", 0.001, 0.8369, 0.0127], ["C", 0.999, 0.335, 0.016], ["Si", 0.1679, 0.6688, 0.0556], ["Si", 0.3332, 1.0, 0.0549], ["Si", 0.1645, 0.1652, 0.0539], ["Si", 0.3334, 0.5003, 0.0552], ["Si", 0.4994, 0.834, 0.0545], ["Si", 0.5014, 0.3339, 0.0538], ["Si", 0.6671, 0.6673, 0.0545], ["Si", 0.8342, 0.9994, 0.0536], ["Si", 0.6665, 0.167, 0.0542], ["Si", 0.8315, 0.4987, 0.0545], ["Si", 0.0005, 0.8349, 0.054], ["Si", 0.9997, 0.3333, 0.0558], ["C", 0.1667, 0.5, 0.0682], ["C", 0.3333, 0.8333, 0.0682], ["C", 0.1667, 1.0, 0.0682], ["C", 0.3333, 0.3333, 0.0682], ["C", 0.5, 0.6667, 0.0682], ["C", 0.5, 0.1667, 0.0682], ["C", 0.6667, 0.5, 0.0682], ["C", 0.8333, 0.8333, 0.0682], ["C", 0.6667, 1.0, 0.0682], ["C", 0.8333, 0.3333, 0.0682], ["C", 0.0, 0.6667, 0.0682], ["C", 0.0, 0.1667, 0.0682], ["Si", 0.1667, 0.5, 0.1093], ["Si", 0.3333, 0.8333, 0.1093], ["Si", 0.1667, 1.0, 0.1093], ["Si", 0.3333, 0.3333, 0.1093], ["Si", 0.5, 0.6667, 0.1093], ["Si", 0.5, 0.1667, 0.1093], ["Si", 0.6667, 0.5, 0.1093], ["Si", 0.8333, 0.8333, 0.1093], ["Si", 0.6667, 1.0, 0.1093], ["Si", 0.8333, 0.3333, 0.1093], ["Si", 0.0, 0.6667, 0.1093], ["Si", 0.0, 0.1667, 0.1093], ["C", 0.1667, 0.6667, 0.1229], ["C", 0.3333, 0.0, 0.1229], ["C", 0.1667, 0.1667, 0.1229], ["C", 0.3333, 0.5, 0.1229], ["C", 0.5, 0.8333, 0.1229], ["C", 0.5, 0.3333, 0.1229], ["C", 0.6667, 0.6667, 0.1229], ["C", 0.8333, 0.0, 0.1229], ["C", 0.6667, 0.1667, 0.1229], ["C", 0.8333, 0.5, 0.1229], ["C", 0.0, 0.8333, 0.1229], ["C", 0.0, 0.3333, 0.1229], ["Si", 0.1667, 0.6667, 0.1639], ["Si", 0.3333, 0.0, 0.1639], ["Si", 0.1667, 0.1667, 0.1639], ["Si", 0.3333, 0.5, 0.1639], ["Si", 0.5, 0.8333, 0.1639], ["Si", 0.5, 0.3333, 0.1639], ["Si", 0.6667, 0.6667, 0.1639], ["Si", 0.8333, 0.0, 0.1639], ["Si", 0.6667, 0.1667, 0.1639], ["Si", 0.8333, 0.5, 0.1639], ["Si", 0.0, 0.8333, 0.1639], ["Si", 0.0, 0.3333, 0.1639], ["C", 1.0, 0.5, 0.1774], ["C", 0.1667, 0.8333, 0.1774], ["C", 0.0, 0.0, 0.1774], ["C", 0.1667, 0.3333, 0.1774], ["C", 0.3333, 0.6667, 0.1774], ["C", 0.3333, 0.1667, 0.1774], ["C", 0.5, 0.5, 0.1774], ["C", 0.6667, 0.8333, 0.1774], ["C", 0.5, 1.0, 0.1774], ["C", 0.6667, 0.3333, 0.1774], ["C", 0.8333, 0.6667, 0.1774], ["C", 0.8333, 0.1667, 0.1774], ["Si", 1.0, 0.5, 0.2185], ["Si", 0.1667, 0.8333, 0.2185], ["Si", 0.0, 0.0, 0.2185], ["Si", 0.1667, 0.3333, 0.2185], ["Si", 0.3333, 0.6667, 0.2185], ["Si", 0.3333, 0.1667, 0.2185], ["Si", 0.5, 0.5, 0.2185], ["Si", 0.6667, 0.8333, 0.2185], ["Si", 0.5, 1.0, 0.2185], ["Si", 0.6667, 0.3333, 0.2185], ["Si", 0.8333, 0.6667, 0.2185], ["Si", 0.8333, 0.1667, 0.2185], ["C", 0.1667, 0.6667, 0.2322], ["C", 0.3333, 0.0, 0.2322], ["C", 0.1667, 0.1667, 0.2322], ["C", 0.3333, 0.5, 0.2322], ["C", 0.5, 0.8333, 0.2322], ["C", 0.5, 0.3333, 0.2322], ["C", 0.6667, 0.6667, 0.2322], ["C", 0.8333, 0.0, 0.2322], ["C", 0.6667, 0.1667, 0.2322], ["C", 0.8333, 0.5, 0.2322], ["C", 0.0, 0.8333, 0.2322], ["C", 0.0, 0.3333, 0.2322], ["H", 0.1667, 0.6667, 0.2554], ["H", 0.3333, 0.0, 0.2554], ["H", 0.1667, 0.1667, 0.2554], ["H", 0.3333, 0.5, 0.2554], ["H", 0.5, 0.8333, 0.2554], ["H", 0.5, 0.3333, 0.2554], ["H", 0.6667, 0.6667, 0.2554], ["H", 0.8333, 0.0, 0.2554], ["H", 0.6667, 0.1667, 0.2554], ["H", 0.8333, 0.5, 0.2554], ["H", 0.0, 0.8333, 0.2554], ["H", 0.0, 0.3333, 0.2554], ["N", 0.1882, 0.8084, 0.6334], ["Si", 0.1585, 0.6377, 0.6454], ["O", 0.6733, 0.7589, 0.8538], ["N", 0.7888, 0.5545, 0.8259], ["O", 0.8544, 0.1851, 0.9656], ["O", 0.0967, 0.4045, 0.8735], ["Si", 0.9656, 0.3651, 0.7579], ["O", 0.8575, 0.9254, 0.8996], ["N", 0.708, 0.159, 0.9158], ["N", 0.9902, 0.9648, 0.955], ["Si", 0.8314, 0.2821, 0.9405], ["N", 0.8516, 0.3791, 0.7831], ["Si", 0.0103, 0.8113, 0.7957], ["O", 0.5075, 0.4812, 0.83], ["O", 0.8464, 0.7617, 0.7824], ["Si", 0.7748, 0.6107, 0.6977], ["Si", 0.4536, 0.911, 0.7116], ["O", 0.7087, 0.8624, 0.6289], ["Si", 0.1492, 0.4926, 0.9516], ["Si", 0.5082, 0.9683, 0.8186], ["Si", 0.9953, 0.8001, 0.947], ["O", 0.5919, 0.6827, 0.751], ["O", 0.9702, 0.4534, 0.835], ["O", 0.3078, 0.6437, 0.631], ["O", 0.5976, 0.4988, 0.7774], ["O", 0.6662, 0.3587, 0.6269], ["O", 0.1834, 0.3366, 0.6284], ["N", 0.3992, 0.9511, 0.7442], ["O", 0.7737, 0.5981, 0.7334], ["Si", 0.2864, 0.8873, 0.7733], ["O", 0.3911, 0.5624, 0.869], ["N", 0.1708, 0.8524, 0.9612], ["N", 0.4961, 0.0223, 0.6324], ["N", 0.4038, 0.0923, 0.9167], ["O", 0.1561, 0.3552, 0.9672], ["O", 0.9694, 0.0429, 0.7754], ["Si", 0.4826, 0.6587, 0.9526], ["Si", 0.9062, 0.5123, 0.8102], ["Si", 0.2466, 0.0481, 0.8239], ["O", 0.5437, 0.8225, 0.7066], ["N", 0.6878, 0.3098, 0.9575], ["O", 0.2994, 0.1648, 0.6303], ["Si", 0.3149, 0.0125, 0.9493], ["N", 0.1371, 0.9128, 0.7688], ["Si", 0.119, 0.4548, 0.841], ["O", 0.8237, 0.947, 0.728], ["O", 0.887, 0.2077, 0.7411], ["O", 0.9782, 0.7537, 0.914], ["Si", 0.2108, 0.3378, 0.7956], ["Si", 0.6703, 0.5005, 0.6431], ["O", 0.8877, 0.3602, 0.6854], ["Si", 0.6237, 0.4551, 0.8133], ["Si", 0.337, 0.6653, 0.7987], ["Si", 0.1368, 0.0746, 0.7681], ["O", 0.3817, 0.4298, 0.7301], ["N", 0.3543, 0.979, 0.807], ["Si", 0.4869, 0.1317, 0.7332], ["N", 0.999, 0.4072, 0.9267], ["La", 0.6358, 0.9195, 0.8894], ["O", 0.1432, 0.0341, 0.903], ["N", 0.3996, 0.192, 0.7149], ["Si", 0.3476, 0.9208, 0.6514], ["Si", 0.674, 0.2426, 0.787], ["O", 0.8602, 0.6728, 0.9653], ["Si", 0.8366, 0.0141, 0.6438], ["Si", 0.9467, 0.0942, 0.7433], ["Si", 1.0, 0.0274, 0.9192], ["Si", 0.7265, 0.6567, 0.7605], ["Si", 0.9953, 0.5147, 0.6988], ["N", 0.3202, 0.6459, 0.9629], ["O", 0.585, 0.2896, 0.8094], ["N", 0.7114, 0.7235, 0.6885], ["O", 0.2526, 0.4603, 0.9184], ["O", 0.2401, 0.609, 0.8279], ["O", 0.5246, 0.5061, 0.6299], ["O", 0.4943, 0.5202, 0.9651], ["N", 0.3406, 0.8729, 0.6844], ["O", 0.4734, 0.0202, 0.9623], ["O", 0.093, 0.35, 0.7742], ["La", 0.4438, 0.552, 0.6801], ["O", 0.1465, 0.583, 0.6786], ["O", 0.4866, 0.8108, 0.807], ["O", 0.9374, 0.6293, 0.6928], ["O", 0.5854, 0.086, 0.7104], ["O", 0.0273, 0.186, 0.9119], ["O", 0.8113, 0.6423, 0.6293], ["O", 0.8221, 0.1507, 0.6293], ["O", 0.0142, 0.5162, 0.6282], ["O", 0.3213, 0.1527, 0.9653], ["O", 0.0238, 0.6654, 0.7959], ["O", 0.3485, 0.3119, 0.8984], ["Si", 0.5755, 0.165, 0.9339], ["O", 0.6465, 0.089, 0.7991], ["Si", 0.1826, 0.2037, 0.6474], ["Si", 0.4595, 0.5207, 0.7599], ["N", 0.248, 0.1929, 0.7947], ["O", 0.2637, 0.7214, 0.7748], ["O", 0.5837, 0.5274, 0.8864], ["O", 0.5461, 0.9817, 0.8524], ["N", 0.3518, 0.5166, 0.7865], ["Si", 0.3086, 0.1469, 0.892], ["La", 0.896, 0.7629, 0.8683], ["La", 0.6736, 0.2198, 0.6691], ["O", 0.0358, 0.5279, 0.9702], ["O", 0.7831, 0.0092, 0.6767], ["O", 0.5024, 0.6588, 0.9182], ["O", 0.6061, 0.2389, 0.7558], ["N", 0.6521, 0.4616, 0.678], ["N", 0.0095, 0.049, 0.6348], ["Si", 0.2789, 0.2428, 0.7135], ["O", 0.6248, 0.8092, 0.9642], ["N", 0.1281, 0.1488, 0.7348], ["Si", 0.7186, 0.8731, 0.7007], ["O", 0.025, 0.4928, 0.733], ["Si", 0.4135, 0.4924, 0.8999], ["Si", 0.0881, 0.3521, 0.9054], ["Si", 0.5489, 0.5924, 0.8571], ["N", 0.2419, 0.2814, 0.6799], ["N", 0.0675, 0.9111, 0.8269], ["O", 0.3129, 0.1182, 0.8566], ["O", 0.1482, 0.3322, 0.8273]]}, "structure_after_r2scan": {"lattice_angstrom": [[9.228, 5.328, 0.0], [-9.228, 5.328, 0.0], [0.0, 0.0, 46.088]], "sites_fractional": [["Si", 0.0008, 0.5006, 0.5931], ["Si", 0.1705, 0.8287, 0.5966], ["Si", 0.0046, 0.0078, 0.5967], ["Si", 0.1693, 0.3339, 0.5939], ["Si", 0.332, 0.6632, 0.5949], ["Si", 0.3283, 0.1648, 0.5948], ["Si", 0.5027, 0.5008, 0.5937], ["Si", 0.673, 0.8372, 0.5941], ["Si", 0.4998, 0.005, 0.5963], ["Si", 0.667, 0.3349, 0.5918], ["Si", 0.8334, 0.6656, 0.5944], ["Si", 0.8323, 0.1658, 0.5942], ["C", 0.1683, 0.6657, 0.5801], ["C", 0.3313, 0.9992, 0.5817], ["C", 0.1665, 0.1675, 0.5801], ["C", 0.3363, 0.5009, 0.5811], ["C", 0.5009, 0.8341, 0.583], ["C", 0.4973, 0.3316, 0.5806], ["C", 0.6682, 0.6682, 0.5807], ["C", 0.8372, 0.0025, 0.5803], ["C", 0.6674, 0.1677, 0.581], ["C", 0.8352, 0.5013, 0.5797], ["C", 0.003, 0.8354, 0.5842], ["C", 0.0004, 0.3328, 0.5815], ["Si", 0.1673, 0.667, 0.5397], ["Si", 0.3324, 0.9994, 0.5406], ["Si", 0.166, 0.1661, 0.5398], ["Si", 0.3341, 0.5003, 0.5399], ["Si", 0.4997, 0.8333, 0.5408], ["Si", 0.4985, 0.3325, 0.5397], ["Si", 0.6668, 0.667, 0.5398], ["Si", 0.8347, 0.0006, 0.5398], ["Si", 0.6665, 0.1663, 0.5399], ["Si", 0.834, 0.5005, 0.5394], ["Si", 0.0009, 0.8342, 0.5411], ["Si", 0.9998, 0.3327, 0.5401], ["C", 0.1667, 0.5, 0.5264], ["C", 0.3333, 0.8333, 0.5264], ["C", 0.1667, 1.0, 0.5264], ["C", 0.3333, 0.3333, 0.5264], ["C", 0.5, 0.6667, 0.5264], ["C", 0.5, 0.1667, 0.5264], ["C", 0.6667, 0.5, 0.5264], ["C", 0.8333, 0.8333, 0.5264], ["C", 0.6667, 1.0, 0.5264], ["C", 0.8333, 0.3333, 0.5264], ["C", 0.0, 0.6667, 0.5264], ["C", 0.0, 0.1667, 0.5264], ["Si", 0.1667, 0.5, 0.4853], ["Si", 0.3333, 0.8333, 0.4853], ["Si", 0.1667, 1.0, 0.4853], ["Si", 0.3333, 0.3333, 0.4853], ["Si", 0.5, 0.6667, 0.4853], ["Si", 0.5, 0.1667, 0.4853], ["Si", 0.6667, 0.5, 0.4853], ["Si", 0.8333, 0.8333, 0.4853], ["Si", 0.6667, 1.0, 0.4853], ["Si", 0.8333, 0.3333, 0.4853], ["Si", 0.0, 0.6667, 0.4853], ["Si", 0.0, 0.1667, 0.4853], ["C", 0.1667, 0.6667, 0.4717], ["C", 0.3333, 0.0, 0.4717], ["C", 0.1667, 0.1667, 0.4717], ["C", 0.3333, 0.5, 0.4717], ["C", 0.5, 0.8333, 0.4717], ["C", 0.5, 0.3333, 0.4717], ["C", 0.6667, 0.6667, 0.4717], ["C", 0.8333, 0.0, 0.4717], ["C", 0.6667, 0.1667, 0.4717], ["C", 0.8333, 0.5, 0.4717], ["C", 0.0, 0.8333, 0.4717], ["C", 0.0, 0.3333, 0.4717], ["Si", 0.1667, 0.6667, 0.4307], ["Si", 0.3333, 0.0, 0.4307], ["Si", 0.1667, 0.1667, 0.4307], ["Si", 0.3333, 0.5, 0.4307], ["Si", 0.5, 0.8333, 0.4307], ["Si", 0.5, 0.3333, 0.4307], ["Si", 0.6667, 0.6667, 0.4307], ["Si", 0.8333, 0.0, 0.4307], ["Si", 0.6667, 0.1667, 0.4307], ["Si", 0.8333, 0.5, 0.4307], ["Si", 0.0, 0.8333, 0.4307], ["Si", 0.0, 0.3333, 0.4307], ["C", 1.0, 0.5, 0.4172], ["C", 0.1667, 0.8333, 0.4172], ["C", 0.0, 0.0, 0.4172], ["C", 0.1667, 0.3333, 0.4172], ["C", 0.3333, 0.6667, 0.4172], ["C", 0.3333, 0.1667, 0.4172], ["C", 0.5, 0.5, 0.4172], ["C", 0.6667, 0.8333, 0.4172], ["C", 0.5, 1.0, 0.4172], ["C", 0.6667, 0.3333, 0.4172], ["C", 0.8333, 0.6667, 0.4172], ["C", 0.8333, 0.1667, 0.4172], ["Si", 1.0, 0.5, 0.3761], ["Si", 0.1667, 0.8333, 0.3761], ["Si", 0.0, 0.0, 0.3761], ["Si", 0.1667, 0.3333, 0.3761], ["Si", 0.3333, 0.6667, 0.3761], ["Si", 0.3333, 0.1667, 0.3761], ["Si", 0.5, 0.5, 0.3761], ["Si", 0.6667, 0.8333, 0.3761], ["Si", 0.5, 1.0, 0.3761], ["Si", 0.6667, 0.3333, 0.3761], ["Si", 0.8333, 0.6667, 0.3761], ["Si", 0.8333, 0.1667, 0.3761], ["C", 0.1667, 0.6667, 0.3624], ["C", 0.3333, 0.0, 0.3624], ["C", 0.1667, 0.1667, 0.3624], ["C", 0.3333, 0.5, 0.3624], ["C", 0.5, 0.8333, 0.3624], ["C", 0.5, 0.3333, 0.3624], ["C", 0.6667, 0.6667, 0.3624], ["C", 0.8333, 0.0, 0.3624], ["C", 0.6667, 0.1667, 0.3624], ["C", 0.8333, 0.5, 0.3624], ["C", 0.0, 0.8333, 0.3624], ["C", 0.0, 0.3333, 0.3624], ["H", 0.1667, 0.6667, 0.3392], ["H", 0.3333, 0.0, 0.3392], ["H", 0.1667, 0.1667, 0.3392], ["H", 0.3333, 0.5, 0.3392], ["H", 0.5, 0.8333, 0.3392], ["H", 0.5, 0.3333, 0.3392], ["H", 0.6667, 0.6667, 0.3392], ["H", 0.8333, 0.0, 0.3392], ["H", 0.6667, 0.1667, 0.3392], ["H", 0.8333, 0.5, 0.3392], ["H", 0.0, 0.8333, 0.3392], ["H", 0.0, 0.3333, 0.3392], ["Si", 0.0033, 0.5027, 0.0038], ["Si", 0.1666, 0.8332, 0.0003], ["Si", 0.996, 0.9932, 0.9944], ["Si", 0.1636, 0.3341, 0.0021], ["Si", 0.3266, 0.6625, 0.0006], ["Si", 0.3288, 0.1663, 0.0008], ["Si", 0.4976, 0.4989, 0.0006], ["Si", 0.6606, 0.8297, 0.9993], ["Si", 0.4964, 0.0016, 0.0004], ["Si", 0.6704, 0.3283, 0.9955], ["Si", 0.8347, 0.6639, 0.0008], ["Si", 0.8365, 0.1678, 0.0007], ["C", 0.1686, 0.6711, 0.0156], ["C", 0.332, 0.0006, 0.0142], ["C", 0.1602, 0.1628, 0.0122], ["C", 0.3328, 0.4991, 0.0152], ["C", 0.496, 0.8335, 0.0128], ["C", 0.502, 0.332, 0.0113], ["C", 0.6669, 0.6661, 0.0133], ["C", 0.8321, 0.9961, 0.0111], ["C", 0.6659, 0.1643, 0.0128], ["C", 0.8299, 0.495, 0.0132], ["C", 0.9999, 0.8341, 0.0131], ["C", 0.9979, 0.3324, 0.016], ["Si", 0.1677, 0.6682, 0.0555], ["Si", 0.3328, 0.9995, 0.0549], ["Si", 0.1642, 0.1648, 0.054], ["Si", 0.3332, 0.4999, 0.0552], ["Si", 0.499, 0.8335, 0.0544], ["Si", 0.5012, 0.3333, 0.0537], ["Si", 0.6669, 0.6669, 0.0544], ["Si", 0.8338, 0.9987, 0.0536], ["Si", 0.6664, 0.1666, 0.0542], ["Si", 0.8314, 0.4979, 0.0544], ["Si", 0.0002, 0.8344, 0.0541], ["Si", 0.9995, 0.3329, 0.0556], ["C", 0.1667, 0.5, 0.0682], ["C", 0.3333, 0.8333, 0.0682], ["C", 0.1667, 1.0, 0.0682], ["C", 0.3333, 0.3333, 0.0682], ["C", 0.5, 0.6667, 0.0682], ["C", 0.5, 0.1667, 0.0682], ["C", 0.6667, 0.5, 0.0682], ["C", 0.8333, 0.8333, 0.0682], ["C", 0.6667, 1.0, 0.0682], ["C", 0.8333, 0.3333, 0.0682], ["C", 0.0, 0.6667, 0.0682], ["C", 0.0, 0.1667, 0.0682], ["Si", 0.1667, 0.5, 0.1093], ["Si", 0.3333, 0.8333, 0.1093], ["Si", 0.1667, 1.0, 0.1093], ["Si", 0.3333, 0.3333, 0.1093], ["Si", 0.5, 0.6667, 0.1093], ["Si", 0.5, 0.1667, 0.1093], ["Si", 0.6667, 0.5, 0.1093], ["Si", 0.8333, 0.8333, 0.1093], ["Si", 0.6667, 1.0, 0.1093], ["Si", 0.8333, 0.3333, 0.1093], ["Si", 0.0, 0.6667, 0.1093], ["Si", 0.0, 0.1667, 0.1093], ["C", 0.1667, 0.6667, 0.1229], ["C", 0.3333, 0.0, 0.1229], ["C", 0.1667, 0.1667, 0.1229], ["C", 0.3333, 0.5, 0.1229], ["C", 0.5, 0.8333, 0.1229], ["C", 0.5, 0.3333, 0.1229], ["C", 0.6667, 0.6667, 0.1229], ["C", 0.8333, 0.0, 0.1229], ["C", 0.6667, 0.1667, 0.1229], ["C", 0.8333, 0.5, 0.1229], ["C", 0.0, 0.8333, 0.1229], ["C", 0.0, 0.3333, 0.1229], ["Si", 0.1667, 0.6667, 0.1639], ["Si", 0.3333, 0.0, 0.1639], ["Si", 0.1667, 0.1667, 0.1639], ["Si", 0.3333, 0.5, 0.1639], ["Si", 0.5, 0.8333, 0.1639], ["Si", 0.5, 0.3333, 0.1639], ["Si", 0.6667, 0.6667, 0.1639], ["Si", 0.8333, 0.0, 0.1639], ["Si", 0.6667, 0.1667, 0.1639], ["Si", 0.8333, 0.5, 0.1639], ["Si", 0.0, 0.8333, 0.1639], ["Si", 0.0, 0.3333, 0.1639], ["C", 1.0, 0.5, 0.1774], ["C", 0.1667, 0.8333, 0.1774], ["C", 0.0, 0.0, 0.1774], ["C", 0.1667, 0.3333, 0.1774], ["C", 0.3333, 0.6667, 0.1774], ["C", 0.3333, 0.1667, 0.1774], ["C", 0.5, 0.5, 0.1774], ["C", 0.6667, 0.8333, 0.1774], ["C", 0.5, 1.0, 0.1774], ["C", 0.6667, 0.3333, 0.1774], ["C", 0.8333, 0.6667, 0.1774], ["C", 0.8333, 0.1667, 0.1774], ["Si", 1.0, 0.5, 0.2185], ["Si", 0.1667, 0.8333, 0.2185], ["Si", 0.0, 0.0, 0.2185], ["Si", 0.1667, 0.3333, 0.2185], ["Si", 0.3333, 0.6667, 0.2185], ["Si", 0.3333, 0.1667, 0.2185], ["Si", 0.5, 0.5, 0.2185], ["Si", 0.6667, 0.8333, 0.2185], ["Si", 0.5, 1.0, 0.2185], ["Si", 0.6667, 0.3333, 0.2185], ["Si", 0.8333, 0.6667, 0.2185], ["Si", 0.8333, 0.1667, 0.2185], ["C", 0.1667, 0.6667, 0.2322], ["C", 0.3333, 0.0, 0.2322], ["C", 0.1667, 0.1667, 0.2322], ["C", 0.3333, 0.5, 0.2322], ["C", 0.5, 0.8333, 0.2322], ["C", 0.5, 0.3333, 0.2322], ["C", 0.6667, 0.6667, 0.2322], ["C", 0.8333, 0.0, 0.2322], ["C", 0.6667, 0.1667, 0.2322], ["C", 0.8333, 0.5, 0.2322], ["C", 0.0, 0.8333, 0.2322], ["C", 0.0, 0.3333, 0.2322], ["H", 0.1667, 0.6667, 0.2554], ["H", 0.3333, 0.0, 0.2554], ["H", 0.1667, 0.1667, 0.2554], ["H", 0.3333, 0.5, 0.2554], ["H", 0.5, 0.8333, 0.2554], ["H", 0.5, 0.3333, 0.2554], ["H", 0.6667, 0.6667, 0.2554], ["H", 0.8333, 0.0, 0.2554], ["H", 0.6667, 0.1667, 0.2554], ["H", 0.8333, 0.5, 0.2554], ["H", 0.0, 0.8333, 0.2554], ["H", 0.0, 0.3333, 0.2554], ["N", 0.1908, 0.8034, 0.634], ["Si", 0.1579, 0.6306, 0.6458], ["O", 0.6745, 0.7376, 0.8551], ["N", 0.7944, 0.5366, 0.8268], ["O", 0.8532, 0.1797, 0.9659], ["O", 0.0924, 0.3839, 0.8733], ["Si", 0.9659, 0.3453, 0.7577], ["O", 0.8569, 0.9135, 0.9], ["N", 0.7032, 0.1458, 0.9166], ["N", 0.9878, 0.9565, 0.9555], ["Si", 0.8277, 0.2732, 0.9404], ["N", 0.8471, 0.3582, 0.7819], ["Si", 0.0124, 0.7887, 0.7961], ["O", 0.5112, 0.4594, 0.8319], ["O", 0.8494, 0.7409, 0.7826], ["Si", 0.7749, 0.5969, 0.6982], ["Si", 0.459, 0.8935, 0.712], ["O", 0.7078, 0.8582, 0.6292], ["Si", 0.1491, 0.4856, 0.951], ["Si", 0.508, 0.9472, 0.8184], ["Si", 0.994, 0.7926, 0.9475], ["O", 0.5922, 0.6604, 0.7524], ["O", 0.966, 0.4203, 0.8333], ["O", 0.306, 0.6365, 0.631], ["O", 0.6006, 0.4771, 0.7789], ["O", 0.6671, 0.3555, 0.6272], ["O", 0.1847, 0.3325, 0.6292], ["N", 0.3944, 0.9287, 0.7436], ["O", 0.7688, 0.574, 0.7336], ["Si", 0.2864, 0.8646, 0.7734], ["O", 0.3893, 0.5464, 0.8689], ["N", 0.1695, 0.8483, 0.9618], ["N", 0.4966, 0.0229, 0.6326], ["N", 0.4013, 0.0867, 0.9172], ["O", 0.1554, 0.35, 0.9675], ["O", 0.9737, 0.0252, 0.7754], ["Si", 0.4811, 0.6539, 0.9523], ["Si", 0.906, 0.4897, 0.8099], ["Si", 0.2484, 0.029, 0.8238], ["O", 0.549, 0.8053, 0.7084], ["N", 0.6854, 0.3024, 0.9575], ["O", 0.2999, 0.1614, 0.6302], ["Si", 0.3118, 0.008, 0.9496], ["N", 0.1377, 0.8903, 0.7691], ["Si", 0.1169, 0.4292, 0.8404], ["O", 0.8295, 0.928, 0.7284], ["O", 0.8919, 0.1881, 0.741], ["O", 0.9785, 0.7441, 0.9148], ["Si", 0.2106, 0.3151, 0.7959], ["Si", 0.6712, 0.4972, 0.6432], ["O", 0.8751, 0.3444, 0.6854], ["Si", 0.628, 0.4353, 0.8149], ["Si", 0.3378, 0.6429, 0.7991], ["Si", 0.1392, 0.0527, 0.7682], ["O", 0.3878, 0.4064, 0.7311], ["N", 0.3544, 0.9571, 0.8071], ["Si", 0.484, 0.1099, 0.7335], ["N", 0.9952, 0.3978, 0.9266], ["La", 0.6369, 0.9072, 0.8892], ["O", 0.1397, 0.0221, 0.9029], ["N", 0.4068, 0.1731, 0.7121], ["Si", 0.3523, 0.9104, 0.6514], ["Si", 0.6712, 0.2209, 0.7876], ["O", 0.8586, 0.6668, 0.9658], ["Si", 0.8353, 0.0094, 0.6443], ["Si", 0.953, 0.0761, 0.7432], ["Si", 0.998, 0.0167, 0.9197], ["Si", 0.7272, 0.6342, 0.7613], ["Si", 0.9904, 0.4964, 0.6987], ["N", 0.319, 0.6405, 0.9628], ["O", 0.5908, 0.2696, 0.8118], ["N", 0.7138, 0.7105, 0.6888], ["O", 0.2468, 0.4518, 0.9187], ["O", 0.2364, 0.5852, 0.8277], ["O", 0.5254, 0.5032, 0.6301], ["O", 0.494, 0.5172, 0.9653], ["N", 0.3529, 0.8535, 0.6833], ["O", 0.4705, 0.0157, 0.9627], ["O", 0.093, 0.3333, 0.7751], ["La", 0.4449, 0.5395, 0.6813], ["O", 0.1418, 0.5673, 0.6785], ["O", 0.4864, 0.7882, 0.808], ["O", 0.9372, 0.616, 0.6933], ["O", 0.5907, 0.0686, 0.7122], ["O", 0.0234, 0.1748, 0.9135], ["O", 0.8116, 0.6391, 0.6296], ["O", 0.819, 0.1446, 0.63], ["O", 0.0129, 0.513, 0.6284], ["O", 0.318, 0.1477, 0.9655], ["O", 0.0267, 0.6431, 0.7962], ["O", 0.3351, 0.2972, 0.8985], ["Si", 0.5727, 0.1571, 0.9341], ["O", 0.6467, 0.0669, 0.7988], ["Si", 0.1825, 0.1977, 0.6477], ["Si", 0.4619, 0.4973, 0.7611], ["N", 0.2495, 0.1708, 0.7948], ["O", 0.2679, 0.7005, 0.7748], ["O", 0.5755, 0.5074, 0.8887], ["O", 0.5443, 0.9644, 0.8523], ["N", 0.3533, 0.4937, 0.7874], ["Si", 0.3049, 0.1355, 0.8917], ["La", 0.9021, 0.753, 0.8684], ["La", 0.6506, 0.2132, 0.6713], ["O", 0.0362, 0.5217, 0.9698], ["O", 0.7855, 0.9969, 0.6776], ["O", 0.4961, 0.6495, 0.9178], ["O", 0.5877, 0.2153, 0.758], ["N", 0.649, 0.4526, 0.6778], ["N", 0.0085, 0.0455, 0.635], ["Si", 0.2849, 0.2249, 0.7132], ["O", 0.6224, 0.8042, 0.9641], ["N", 0.1348, 0.1287, 0.7348], ["Si", 0.7234, 0.8603, 0.7012], ["O", 0.0252, 0.4722, 0.7324], ["Si", 0.4067, 0.4787, 0.9003], ["Si", 0.0819, 0.3391, 0.9056], ["Si", 0.5481, 0.5721, 0.8585], ["N", 0.2462, 0.2716, 0.6803], ["N", 0.0705, 0.8896, 0.8271], ["O", 0.3117, 0.1025, 0.8567], ["O", 0.1502, 0.3073, 0.8279]]}, "definitions": "The barrier for holes is the channel's valence edge less the insulator's, and that for electrons is the insulator's conduction edge less the channel's. By our own rule, the glass's valence edge passes over one filled level for every 20 anions, which in oxides usually puts it 0.2 to 0.7 eV under the highest, and with nitrogen can put it further. Its conduction edge passes over up to as many empty levels that are spread over fewer than ten atoms.", "run_times": ["r²SCAN and HSE06 on the channel's crystal (8 atoms): 8 s on 16 vCPUs (Intel Xeon).", "melt, quench and vibrations of the glass with PET-MAD, 6 runs (116 atoms): 2,713 to 3,152 s each on 4 vCPUs (AMD EPYC).", "r²SCAN relaxation of the glass in the DFT code, 6 runs (116 atoms): 167 to 418 s each on 16 vCPUs (AMD EPYC, Intel Xeon).", "levels of the glass in the DFT code, once with HSE06 and twice with dielectric-dependent PBE0, 6 runs (116 atoms): 195 to 285 s each on 16 vCPUs (AMD EPYC).", "melt and quench of the insulator on the channel with PET-MAD, 10 runs (289 atoms): 888 to 1,805 s each on 16 vCPUs (AMD EPYC, Intel Xeon).", "r²SCAN relaxation of the stack in the DFT code, 10 runs (385 atoms): 167 to 795 s each on 16 vCPUs (AMD EPYC, Intel Xeon)."]}